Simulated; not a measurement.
{"formula": "Nb2C", "space_group": "Pnma", "property": "relaxed structure and ground state", "method": {"name": "r²SCAN", "program": "VASP 6.6.1", "in_general": "The crystal is relaxed with density functional theory in VASP, a plane-wave PAW code, using r²SCAN, a meta-GGA functional, with spin. DFT starts from a learned potential's guess (PET-MAD or PET-OMat) where that lies near the starting structure, and from the starting structure too where the guess goes far. A few collinear magnetic orders are tried wherever a moment survives, and the relaxation keeps the starting symmetry unless such an order lowers it. All this is at 0 K, for perfectly ordered crystals, without zero-point energy, spin–orbit coupling, a Hubbard U or long-range dispersion forces. VASP gives the energies, forces and stresses, and our own optimiser moves the atoms and the cell, with the stress corrected for the finite cutoff.", "caveats": ["This is the form with its C ordered in Pnma. Other orderings have been reported."]}, "values": {"volume_Å3_per_atom": 14.08, "density_g_per_cm3": 7.78, "formation_energy_eV_per_atom": -0.592, "cohesive_energy_eV_per_atom": 7.4, "band_gap_eV": 0.0, "magnetic_order": "none"}, "structure": {"cell": {"a": 10.973, "b": 3.093, "c": 4.978}, "sites": [["Nb", "4c", 0.046, 0.25, 0.2458], ["Nb", "4c", 0.2033, 0.25, 0.7349], ["C", "4c", 0.3756, 0.25, 0.4902]], "relaxed_in": "r²SCAN", "starting_structure": "a calculated one from the Materials Project", "before_relaxation": {"space_group": "Pnma", "cell": {"a": 11.036, "b": 3.106, "c": 4.992}, "sites": [["Nb", "4c", 0.0463, 0.25, 0.2464], ["Nb", "4c", 0.203, 0.25, 0.7335], ["C", "4c", 0.3755, 0.25, 0.4896]]}}, "notes_on_the_results": {"notes": ["Relaxed Nb₂C: space group Pnma, 12 atoms in the primitive cell, 14.08 Å³ per atom, 7.78 g/cm³", "Neighbours: Nb1 has 3 C (2 at 2.18 and 1 at 2.21 Å) and 12 Nb at 2.98 to 3.16 Å. Nb2 has 3 C (2 at 2.18 and 1 at 2.25 Å) and 12 Nb at 2.98 to 3.16 Å. C has 6 Nb (4 at 2.18, 1 at 2.21 and 1 at 2.25 Å) [CNb₆ octahedron].", "Formation energy: −0.592 eV per atom, from bcc Nb (space group Im-3m) and graphite (space group P6_3/mmc).", "Cohesive energy: 7.40 eV per atom, from free atoms. The elements' own are Nb 6.40, C 7.61. These all leave out spin–orbit coupling, which usually lowers a free atom's energy more than a bound one's, and so would probably lower the crystal's cohesive energy by up to about 0.05 eV per atom.", "Magnetism: no moments. No lower state came from starting with parallel spins.", "Band gap (r²SCAN): none, so it is a metal. Its electrons could fill whole bands, but these overlap the next by at least 0.70 eV. The density of states at the Fermi level, averaged over about 0.1 eV, is 0.20 per eV per atom."]}, "run_times": {"this_calculation": ["VASP, r²SCAN single point, 3 runs (12 atoms, light settings): from 2.5 min (140 k-points) to 7.4 min (140 k-points, spin-polarised) on 4 vCPUs (AMD EPYC), summing to 14 min.", "VASP, r²SCAN single point (12 atoms, 264 k-points): 2.2 min on 16 vCPUs (Intel Xeon).", "The learned potential PET-OMat, finite-difference Hessian to precondition DFT's relaxation, 2 runs (12 atoms): 10 to 12 s each on 4 vCPUs (Intel Xeon).", "VASP, r²SCAN relaxation, 2 runs (12 atoms): 4.9 min (112 k-points, 3 steps) and 5.2 min (264 k-points, 2 steps) on 16 vCPUs (AMD EPYC).", "VASP, r²SCAN single point with band energies (12 atoms, 264 k-points, bands at 149 k-points): 6.9 min on 16 vCPUs (AMD EPYC).", "Together these used 6.1 vCPU-hours."]}}